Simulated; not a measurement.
{"formula": "Ta4InSnC2", "space_group": "P-6m2", "property": "relaxed structure and formation energy", "method": {"name": "r²SCAN", "program": "dft", "known_error": "On alloys and other crystals with few anions or none in our tests, it missed measured formation enthalpies by 0.05 eV per atom and volumes by 1.5% on average. Its competing phases and elements may have used any of our builds. Put on one zero, their energies agreed within 0.13 meV per atom in nine of ten, but about one magnetic run in fifty ended in another state."}, "notes": ["A learned potential took the relaxation's first steps, and DFT finished it. No distortion of lower symmetry was looked for, except any that an order of spins or orbitals brings, so the crystal may be unstable against one.", "The values with spin–orbit coupling rest on a further run, with no atom moved. All the others leave it out.", "The hull is built from a list of measured and predicted phases of these elements, in the same method. Most of those were relaxed by a learned potential and then loosely by DFT, which in a few left the potential's cell as it was.", "In our tests the cohesive energies of 22 transition metals missed by 0.4 eV per atom on average, and a compound carries its elements' errors in proportion.", "The states at the Fermi level are averaged over about 0.1 eV.", "A label such as Ta1 counts that element's sites, in the structure's order.", "Our list of phases has no other structure of this formula, so none was compared.", "r²SCAN puts grey tin, the reference for Sn, about 0.1 eV per atom too far below white tin, the metal (against the real difference in Mehl et al., arXiv:2010.07168). So a metal's formation energy can be about 0.1 eV too high for each Sn atom, as our fit to measured intermetallics also finds, with a wide scatter. That changes its energy above the hull only where elemental Sn is a competing phase."], "values": {"formation_energy_eV_per_atom": -0.413, "energy_above_hull_meV_per_atom": 110, "cohesive_energy_eV_per_atom": 7.0, "band_gap_eV": 0.0, "states_at_fermi_level_per_eV_per_atom": 0.4, "unenhanced_sommerfeld_coefficient_mJ_per_K2_per_mol_of_atoms": 0.95, "density_g_per_cm3": 13.08, "volume_Å3_per_atom": 15.57, "magnetic_order": "none", "formation_energy_with_spin_orbit_eV_per_atom": -0.419, "band_gap_with_spin_orbit_eV": 0.0, "states_at_fermi_level_with_spin_orbit_per_eV_per_atom": 0.4, "dimensions_of_bonding": 3, "is_polar": false, "nearest_neighbours_Å": {"Ta–C": 2.18, "Ta–Sn": 2.96, "Ta–In": 3.02}, "neighbours": {"Ta1": "3 C at 2.19 Å, 3 Sn at 2.96 Å and 9 Ta (3 at 2.98 and 6 at 3.19 Å)", "Ta2": "3 C at 2.18 Å, 9 Ta (3 at 2.98 and 6 at 3.19 Å) and 3 In at 3.02 Å", "In": "6 Ta at 3.02 Å and 6 In at 3.19 Å [anticuboctahedron]", "Sn": "6 Ta at 2.96 Å and 6 Sn at 3.19 Å [anticuboctahedron]", "C": "6 Ta (3 at 2.18 and 3 at 2.19 Å) [CTa₆ octahedron, angles 86 to 94°]"}, "lowest_mixture_of_other_formulas": [{"formula": "Ta2C", "space_group": "P-3m1", "share_of_atoms": 0.75, "formation_energy_eV_per_atom": -0.698, "structure_is_from": "the Materials Project"}, {"formula": "In", "share_of_atoms": 0.125}, {"formula": "Sn", "share_of_atoms": 0.125}], "energy_above_that_mixture_meV_per_atom": 110}, "structure": {"cell": {"a": 3.194, "c": 14.101}, "sites": [["Ta", "2g", 0, 0, 0.3357], ["Ta", "2h", "1/3", "2/3", 0.1693], ["In", "1a", 0, 0, 0], ["Sn", "1d", "1/3", "2/3", 0.5], ["C", "2i", "2/3", "1/3", 0.2521]], "relaxed_in": "r²SCAN", "before_relaxation": {"source": "a calculated one from the Open Quantum Materials Database", "space_group": "P-6m2", "cell": {"a": 3.208, "c": 14.187}, "sites": [["Ta", "2g", 0, 0, 0.3353], ["Ta", "2h", "1/3", "2/3", 0.1687], ["In", "1a", 0, 0, 0], ["Sn", "1d", "1/3", "2/3", 0.5], ["C", "2i", "2/3", "1/3", 0.2515]]}}, "notes_on_the_results": {"notes": ["Through its 3 C, each Ta shares edges with 3 Ta, and corners with 9 Ta (Ta–C–Ta 94 to 180°). That count leaves out In and Sn.", "The formation energy is relative to bcc Ta, tetragonal In, grey Sn and graphite.", "No lower state came from starting with parallel spins."]}, "run_times": {"relaxation_and_ground_state": ["The learned potential PET-MAD, first guess at the structure, which DFT may not use (8 atoms): 12 s on 4 vCPUs (Intel Xeon).", "r²SCAN single point, 5 runs (8 atoms): from 9 s (363 k-points, light settings) to 20 s (1,024 k-points) on 4 vCPUs (Intel Xeon), summing to 74 s.", "r²SCAN relaxation (8 atoms, 432 k-points, 6 steps): 23 s on 4 vCPUs (Intel Xeon).", "r²SCAN relaxation (8 atoms, 1,024 k-points, 5 steps): 13 s on 16 vCPUs (Intel Xeon).", "r²SCAN single point with band energies (8 atoms, 432 k-points, bands at 164 k-points): 23 s on 4 vCPUs (Intel Xeon).", "r²SCAN single point with density of states (8 atoms, 162 k-points, 1,296-point k-mesh for the density of states): 20 s on 4 vCPUs (Intel Xeon).", "r²SCAN+SOC single point with density of states (8 atoms, 162 k-points, 1,296-point k-mesh for the density of states): 14 s on 16 vCPUs (Intel Xeon).", "Together these used 17 vCPU-minutes."]}}